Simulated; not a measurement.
{"formula": "ZrPdAl", "space_group": "P-62m", "property": "optical response and colour of a metal", "method": {"name": "r²SCAN", "program": "dft", "known_error": "In our tests on 21 metals, its reflectance near 633 nm missed the measured one by 4 percentage points in the median, but by 19 to 28 in copper, TiN and AuAl₂, and in an earlier test by 38 in VN."}, "notes": ["The spectrum is that of independent particles, without local fields or spin–orbit coupling. The free electrons' damping isn't calculated, but taken as 0.1 eV. The transitions between bands are smeared by 0.1 eV, and their lifetimes, which would smooth peaks and dips, are left out.", "A reflectance is a flat surface's at normal incidence, and the colour is that of its mirror reflection in daylight. They and ε are means over polarisations. The film is free-standing and has that mean ε, and the sunlight is AM1.5G. The sphere is far smaller than the wavelength, and a value for a range is a mean over photon energy.", "The lowest plasmon is taken as the first energy at which ε₁ rises through zero with an ε₂ under 2, or under 5 if that zero is sharp. The strongest peak of energy loss can lie far higher. Over 8 eV ε₁ often grazes zero, so the plasmon can be many eV wide, and another zero could have counted. Its energy hasn't been tested against measurement."], "caution": "Some of these results are doubtful; see the notes after them.", "values": {"unscreened_plasma_energy_of_free_electrons_eV": 2.79, "least_unscreened_plasma_energy_over_polarisations_eV": 1.11, "polarisation_of_plasmon_and_onset": "along c", "lowest_plasmon_eV": 15.83, "interband_onset_eV": null, "reflectance_percent": {"450 nm": 54, "550 nm": 59, "633 nm": 58, "650 nm": 59}, "permittivity_at_633_nm": {"ε1": 1.2, "ε2": 29}, "interband_ε2": {"0.5 eV": 25, "0.75 eV": 36, "1 eV": 33, "1.25 eV": 30, "1.5 eV": 31, "2 eV": 28, "3 eV": 13, "5 eV": 11}, "colour_CIELAB": {"L*": 81, "a*": -2, "b*": 4, "C*": 4}, "sunlight_absorbed_by_an_opaque_piece_percent": 43, "daylight_through_a_10_nm_film_percent": 18, "width_of_hyperbolic_range_eV": 0.24, "absorption_of_a_small_sphere_in_water_um2_per_um3": {"400 to 700 nm": 14, "700 to 1350 nm": 3.7}, "mean_interband_ε2_from_800_to_2500_nm": 32}, "structure": {"cell": {"a": 7.175, "c": 3.572}, "sites": [["Zr", "3f", 0.4045, 0, 0], ["Pd", "1a", 0, 0, 0], ["Pd", "2d", "1/3", "2/3", 0.5], ["Al", "3g", 0.7443, 0, 0.5]], "relaxed_in": "r²SCAN", "starting_structure": "a calculated one from the Alexandria database"}, "ground_state": {"method": "r²SCAN", "program": "dft", "energy_above_hull_meV_per_atom": 0, "magnetic_order": "none"}, "notes_on_the_results": {"notes": ["The free electrons' plasma energy is 2.79 eV (1.1 across c and 4.6 along c). The plasmon is given for light polarised along c, where the crystal conducts best. That polarisation's ε₁ first rises through zero at 0.66 eV, but with an ε₂ of 30 that is too damped to count as a plasmon. The lowest zero that is sharp, or has little loss, is the plasmon at 15.83 eV.", "Up to 8 eV, the mean ε₂ of the transitions between bands has local peaks of 36 at 0.8 eV and 14 at 4.8 eV. For light polarised along c, the ε₂ of the transitions between bands is already over 1 at 0.3 eV, the lowest energy that is looked at, so no onset is given. A clear window, in which it stays under 1 just above the plasmon, is looked for only where the plasmon lies under 5 eV.", "At 633 nm, depending on the polarisation, it reflects 61% across c and 53% along c, a contrast of 8 points.", "Between 0.5 and 5 eV, a small sphere of it in water absorbs with its most prominent peak at 3.76 eV, where its cross-section for each volume is 39 μm² per μm³ and ε is 0.64 + 7.3i for the polarisation that absorbs most. The sphere's plasmon needs ε₁ near −3.5 and a small ε₂.", "From 0.3 eV, the lowest energy that is looked at, to 0.54 eV the crystal is hyperbolic: ε₁ is negative for one polarisation and positive for another, and in both larger in size than ε₂. The loss matters least at 0.39 eV, where ε is 58 + 16i across c and −94 + 39i along c. Its upper end is set by the negative ε₁, and just beyond it ε is −21 + 21i along c.", "Its free electrons move almost only along one direction. Such a metal often opens a gap by a Peierls distortion, which needs a larger cell or less symmetry than the relaxation allows."]}, "run_times": {"this_property": ["r²SCAN single point with independent-particle optics (9 atoms, 432 k-points, 78 empty bands): 14 min on 4 vCPUs (AMD EPYC)."]}}